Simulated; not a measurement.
{"formula": "GdYO2", "space_group": "R-3m", "property": "band gap", "method": {"name": "HSE06, without phonons or spin–orbit coupling", "program": "dft", "known_error": "In our tests HSE06 left no gap in two magnets that are measured to have one of about 1 eV or more."}, "notes": ["The calculation keeps the crystal's symmetry, so it could miss a gap that needs orbitals or charges to order, or atoms to pair.", "The remaining notes are on the crystal's structure and ground state.", "A non-collinear magnetic order, of which none was calculated, may be lower.", "Without a U, r²SCAN can turn an insulating oxide or halide with moments into a metal.", "r²SCAN can choose the wrong magnetic order in a metal."], "caution": "The crystal's structure or ground state is in some doubt; see the notes after the results.", "values": {"band_gap_eV": 0.0}, "structure": {"cell": {"a": 3.586, "c": 19.66}, "sites": [["Gd", "3a", 0, 0, 0], ["Y", "3b", 0, 0, 0.5], ["O", "6c", 0, 0, 0.1136]], "relaxed_in": "r²SCAN", "starting_structure": "a calculated one from the Alexandria database"}, "ground_state": {"method": "r²SCAN", "program": "dft", "energy_above_hull_meV_per_atom": 103, "band_gap_eV": 0.0, "magnetic_order": "antiferromagnetic"}, "notes_on_the_results": {"notes": ["The valence and conduction bands overlap, by at least 0.26 eV.", "The remaining notes are on the crystal's structure and ground state.", "In its magnetic order, a distortion strains the crystal by up to 0.3%, which is averaged out in the structure that is given."]}, "run_times": {"this_property": ["HSE06 single point with band energies, 2 runs (8 atoms, 120 k-points, bands at 11 k-points, spin-polarised): 6.0 to 6.8 min each on 16 vCPUs (AMD EPYC).", "PBEsol+U single point, 2 runs (8 atoms, 16 k-points, spin-polarised): 5 to 7 s each on 4 vCPUs (AMD EPYC).", "PBEsol+U search for the lowest filling of the orbitals (8 atoms, 16 k-points, spin-polarised, light settings): 7 s on 4 vCPUs (AMD EPYC).", "Together these used 3.4 vCPU-hours."]}}